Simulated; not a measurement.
{"formula": "CoP3O9", "space_group": "P-1", "property": "relaxed structure and formation energy", "method": {"name": "r²SCAN+U (U = 2.3 eV on Co)", "program": "dft", "known_error": "On oxides and halides with a U in our tests, it missed measured formation enthalpies by 0.03 eV per atom and volumes by 1% on average. Its competing phases and elements may have used any of our builds. Put on one zero, their energies agreed within 0.13 meV per atom in nine of ten, but about one magnetic run in fifty ended in another state."}, "notes": ["A learned potential took the relaxation's first steps, and DFT finished it. No distortion of lower symmetry was looked for, except any that an order of spins or orbitals brings, so the crystal may be unstable against one.", "The hull is built from a list of measured and predicted phases of these elements, in the same method. Most of those were relaxed by a learned potential and then loosely by DFT, which in a few left the potential's cell as it was.", "The energies of the metals with a U, and of O₂, F₂ and Cl₂, each have a shift that is fitted to measured formation enthalpies.", "A label such as P1 counts that element's sites, in the structure's order.", "The formation energy is relative to Co's fitted energy, black P (measured enthalpies usually start from red P or else from white P, which lies higher) and O₂'s fitted energy.", "Its gap is called direct or indirect in the zone of the magnetic cell, which is twice as large as the crystal's primitive cell and folds its bands.", "In our tests on oxides, the gap in r²SCAN with a U missed measured ones by 0.5 eV on average, and was about as often too wide as too narrow.", "r²SCAN+U can choose the wrong magnetic order, or give one to a crystal that really has none."], "caution": "Some of these results are doubtful; see the notes after them.", "structure": {"cell": {"a": 6.546, "b": 6.814, "c": 7.25, "alpha": 102.47, "beta": 93.19, "gamma": 93.69}, "sites": [["Co", "2i", 0.1532, 0.0936, 0.3608], ["P", "2i", 0.145, 0.2047, 0.9471], ["P", "2i", 0.3377, 0.4419, 0.7012], ["P", "2i", 0.3371, 0.8836, 0.7021], ["O", "2i", 0.0508, 0.8559, 0.1787], ["O", "2i", 0.1226, 0.2476, 0.1539], ["O", "2i", 0.1686, 0.9171, 0.5625], ["O", "2i", 0.1788, 0.3326, 0.5457], ["O", "2i", 0.2593, 0.3943, 0.8966], ["O", "2i", 0.2879, 0.6731, 0.7487], ["O", "2i", 0.2999, 0.0306, 0.8993], ["O", "2i", 0.4467, 0.0778, 0.3362], ["O", "2i", 0.4461, 0.5903, 0.3191]], "relaxed_in": "r²SCAN+U (U = 2.3 eV on Co)", "before_relaxation": {"source": "a calculated one from the Alexandria database", "space_group": "P-1", "cell": {"a": 6.672, "b": 6.875, "c": 7.354, "alpha": 102.36, "beta": 93.6, "gamma": 93.82}, "sites": [["Co", "2i", 0.1583, 0.0947, 0.3593], ["P", "2i", 0.1448, 0.2025, 0.9438], ["P", "2i", 0.3337, 0.4438, 0.7014], ["P", "2i", 0.3357, 0.8841, 0.6994], ["O", "2i", 0.0505, 0.8602, 0.1805], ["O", "2i", 0.1268, 0.2464, 0.1496], ["O", "2i", 0.1703, 0.9179, 0.5589], ["O", "2i", 0.1817, 0.333, 0.5408], ["O", "2i", 0.2509, 0.3953, 0.8927], ["O", "2i", 0.2812, 0.6738, 0.7459], ["O", "2i", 0.3011, 0.0321, 0.8953], ["O", "2i", 0.4492, 0.0813, 0.3362], ["O", "2i", 0.4515, 0.5863, 0.3122]]}}, "values": {"formation_energy_eV_per_atom": -2.107, "energy_above_hull_meV_per_atom": 48, "band_gap_eV": 1.45, "gap_is_direct": false, "least_direct_gap_eV": 1.47, "density_g_per_cm3": 3.13, "volume_Å3_per_atom": 12.09, "magnetic_order": "antiferromagnetic", "kind_of_order_is_decided_in_this_method": false, "net_moment_μB_per_formula_unit": 0.0, "dimensions_of_bonding": 3, "is_polar": false, "nearest_neighbours_Å": {"P–O": 1.46, "Co–O": 1.86}, "neighbours": {"Co": "6 O at 1.86 to 2.21 Å [CoO₆ octahedron, uneven bonds, angles 79 to 100°]", "P1, P2 and P3": "4 O at 1.46 to 1.62 Å", "O1, O2, O4 and O8": "1 P at 1.48 to 1.52 Å and 1 Co at 1.86 to 2.02 Å (P–O–Co 134 to 164°)", "O3": "1 P at 1.52 Å and 2 Co at 2.09 and 2.21 Å", "O5, O6 and O7": "2 P at 1.56 to 1.62 Å (130 to 145° apart)", "O9": "1 P at 1.46 Å"}, "shortest_distances_of_other_pairs_Å": {"Co–Co": 3.31}, "lowest_mixture_of_other_formulas": [{"formula": "CoP4O11", "space_group": "P2_1/c", "share_of_atoms": 0.615, "formation_energy_eV_per_atom": -2.236, "structure_is_from": "the Materials Project"}, {"formula": "CoP2O6", "space_group": "C2/c", "share_of_atoms": 0.346, "formation_energy_eV_per_atom": -2.231, "structure_is_from": "the Materials Project"}, {"formula": "O2", "share_of_atoms": 0.038}], "energy_above_that_mixture_meV_per_atom": 42}, "notes_on_the_results": {"notes": ["Through its 6 O, Co shares an edge with 1 Co, and corners with 6 P. Through its 4 O, P1 shares corners with 2 Co and 2 P (P–O–P 130 to 133°). Through its 4 O, P2 shares corners with 1 Co and 2 P (P–O–P 133 to 145°). Through its 4 O, P3 shares corners with 3 Co and 2 P (P–O–P 130 to 145°).", "The crystal lies 48 meV per atom above another structure of this formula, one from the Materials Project in space group Pbcm. That structure has a formation energy of −2.154 eV per atom and 14.6 Å³ per atom, and is listed with 52 atoms in its primitive cell. On its own mesh of k-points, that structure's gap is 1.8 eV in r²SCAN+U (a full calculation may find another magnetic order, and a gap that differs by about 1 eV).", "Occupations of the d shells' natural orbitals, out of 1 for each spin, with U = 2.3 eV on Co: Co, majority 1.00 × 3, 0.99 × 2 and minority 1.00, 0.34, 0.19, 0.15, 0.14.", "The electrons with a U may settle in several states, and this is the lowest that a search found in this cell."]}, "run_times": {"relaxation_and_ground_state": ["The learned potential PET-OMat, first guess at the structure, which DFT may not use (26 atoms): 21 s on 4 vCPUs (AMD EPYC).", "r²SCAN+U single point, 34 runs: from 8 s (26 atoms, 36 k-points, spin-polarised) to 98 s (52 atoms, 80 k-points, spin-polarised) on 16 vCPUs, summing to 13 min.", "r²SCAN+U single point (26 atoms, 3×3×3 k-mesh, light settings): 19 s on 4 vCPUs (Intel Xeon).", "r²SCAN+U search for the lowest filling of the orbitals (26 atoms, 12 k-points, spin-polarised, light settings): 2.2 min on 4 vCPUs (Intel Xeon).", "r²SCAN+U search for the lowest filling of the orbitals (52 atoms, 8 k-points, spin-polarised, light settings): 37 s on 16 vCPUs (Intel Xeon).", "r²SCAN+U relaxation, 2 runs (26 atoms, 36 k-points, 8 steps): 22 s and 33 s (spin-polarised) on 16 vCPUs (Intel Xeon).", "r²SCAN+U single point with band energies, 2 runs (52 atoms, 80 k-points, spin-polarised): 99 s (bands at 45 k-points) and 4.2 min (bands at 96 k-points) on 16 vCPUs (Intel Xeon).", "Together these used 5.6 vCPU-hours."]}}